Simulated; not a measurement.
{"material": "amorphous AlYO₃ on 4H-SiC", "family": "amorphous insulators on GaN and silicon carbide", "design": {"channel": "4H-SiC", "host": "Y", "guest": "Al", "share": 0.5, "nitrogen": 0}, "what": "one periodic stack of amorphous AlYO₃ and 4H-SiC(0001), with two interfaces", "formula": "Al20Y20C120H24O72Si120", "method": "Quenched from the melt with the learned potential PET-MAD, and partly relaxed in r²SCAN with the channel's inner planes held. The barriers use this stack's line-up, HSE06 edges for the channel, and dielectric-dependent PBE0 edges for the vibrating glass. The channel is two mirrored halves, whose backs are capped with hydrogen and face each other across a gap.", "check_against_measurements": {"summary": "Barriers for holes were compared with 18 photoemission values from three groups, mostly of simple oxides on GaN. A change of insulator within one group's values was 0.63 eV off, against 1.03 eV for predicting no change, but among the metal oxides alone it was hardly better than predicting no change. Barriers for electrons failed the same check (1.6 eV off, no better than no change), and oxynitrides, the interface's own dipole and the other properties are unchecked.", "properties": {"barrier for holes": {"bar": "missed, with an error in a change of 0.63 eV, where 0.5 was allowed and predicting no change gives 1.03", "least_change_taken_as_resolved": "0.65 eV"}}, "failed": {"barrier for electrons": "an error in a change of 1.63 eV, against a bar of 0.50 and 1.60 for predicting no change"}}, "known_limit": "Against 12 measured cases on GaN and SiC, ten of this method's conduction edges were within about 0.8 eV, as often high as low. MgO's was about 3 eV too low, and that of an oxide of Al and Ti 1.5 eV too high. So a change in the barrier for electrons between insulators was no better than predicting none.", "caveats": ["By our own rule, a cell is partly crystallised if its cations' strongest Bragg peak is over half a perfect crystal's. Glassy ones have 0.15 to 0.4 of it, and some lie between.", "The hybrid's gaps of these glasses can miss those of real films by about 2 eV either way. Silica's is 9.9 eV against a measured 8.9 (Afanas'ev and Stesmans, 2000), and MgO's barriers on GaN are 2.3 eV for holes and 0.1 for electrons, against a measured 1.2 and 2.8 (Supardan and colleagues, 2019)."], "against_photoemission": "This very pair wasn't compared. In the check's Al₂O₃ on 4H-SiC, the insulator's conduction edge over the channel's valence edge is 0.82 eV below one group's measured value, and the barrier for holes is 0.71 eV above one group's measured value. In the check's Al₂Hf₂O₇ on 4H-SiC, the insulator's conduction edge over the channel's valence edge is 0.24 eV below one group's measured value, and the barrier for holes is 1.01 eV above one group's measured value. This design may miss by another amount.", "quench_ps": 13.8, "partly_crystallised": false, "strongest_bragg_peak_of_the_cations": 0.211, "barriers_ev": {"electrons": 0.573, "holes": 2.708}, "r2scan_gap_at_one_k_point_ev": 3.098, "largest_force_left_ev_angstrom": 0.437, "structure_from_learned_potential": {"lattice_angstrom": [[9.228, 5.328, 0.0], [-9.228, 5.328, 0.0], [0.0, 0.0, 44.532]], "sites_fractional": [["Si", 0.0007, 0.5028, 0.6138], ["Si", 0.1637, 0.8339, 0.6176], ["Si", 0.9965, 0.0036, 0.6159], ["Si", 0.1641, 0.3378, 0.6137], ["Si", 0.3372, 0.673, 0.6133], ["Si", 0.3263, 0.1668, 0.6176], ["Si", 0.4968, 0.5037, 0.6153], ["Si", 0.6657, 0.8351, 0.6144], ["Si", 0.4976, 0.0036, 0.6177], ["Si", 0.6657, 0.3352, 0.6176], ["Si", 0.8313, 0.6668, 0.6156], ["Si", 0.8318, 0.1678, 0.6149], ["C", 0.167, 0.6703, 0.6015], ["C", 0.3297, 0.0013, 0.603], ["C", 0.1642, 0.1694, 0.6014], ["C", 0.332, 0.5026, 0.6002], ["C", 0.5024, 0.8404, 0.6006], ["C", 0.4974, 0.3341, 0.6035], ["C", 0.6658, 0.6677, 0.6013], ["C", 0.831, 0.0017, 0.601], ["C", 0.6649, 0.1691, 0.6026], ["C", 0.8318, 0.5008, 0.6015], ["C", 0.9981, 0.835, 0.6024], ["C", 0.997, 0.3348, 0.6004], ["Si", 0.1667, 0.6677, 0.5588], ["Si", 0.3325, 0.0, 0.5598], ["Si", 0.1665, 0.1667, 0.559], ["Si", 0.3333, 0.5002, 0.5583], ["Si", 0.5008, 0.8353, 0.5586], ["Si", 0.4994, 0.3328, 0.5598], ["Si", 0.6666, 0.6667, 0.5588], ["Si", 0.8329, 0.0002, 0.5587], ["Si", 0.6659, 0.1668, 0.5595], ["Si", 0.8325, 0.4997, 0.5589], ["Si", 0.9999, 0.8336, 0.5595], ["Si", 0.9992, 0.3333, 0.5583], ["C", 0.1667, 0.5, 0.5448], ["C", 0.3333, 0.8333, 0.5448], ["C", 0.1667, 1.0, 0.5448], ["C", 0.3333, 0.3333, 0.5448], ["C", 0.5, 0.6667, 0.5448], ["C", 0.5, 0.1667, 0.5448], ["C", 0.6667, 0.5, 0.5448], ["C", 0.8333, 0.8333, 0.5448], ["C", 0.6667, 1.0, 0.5448], ["C", 0.8333, 0.3333, 0.5448], ["C", 0.0, 0.6667, 0.5448], ["C", 0.0, 0.1667, 0.5448], ["Si", 0.1667, 0.5, 0.5023], ["Si", 0.3333, 0.8333, 0.5023], ["Si", 0.1667, 1.0, 0.5023], ["Si", 0.3333, 0.3333, 0.5023], ["Si", 0.5, 0.6667, 0.5023], ["Si", 0.5, 0.1667, 0.5023], ["Si", 0.6667, 0.5, 0.5023], ["Si", 0.8333, 0.8333, 0.5023], ["Si", 0.6667, 1.0, 0.5023], ["Si", 0.8333, 0.3333, 0.5023], ["Si", 0.0, 0.6667, 0.5023], ["Si", 0.0, 0.1667, 0.5023], ["C", 0.1667, 0.6667, 0.4881], ["C", 0.3333, 0.0, 0.4881], ["C", 0.1667, 0.1667, 0.4881], ["C", 0.3333, 0.5, 0.4881], ["C", 0.5, 0.8333, 0.4881], ["C", 0.5, 0.3333, 0.4881], ["C", 0.6667, 0.6667, 0.4881], ["C", 0.8333, 0.0, 0.4881], ["C", 0.6667, 0.1667, 0.4881], ["C", 0.8333, 0.5, 0.4881], ["C", 0.0, 0.8333, 0.4881], ["C", 0.0, 0.3333, 0.4881], ["Si", 0.1667, 0.6667, 0.4457], ["Si", 0.3333, 0.0, 0.4457], ["Si", 0.1667, 0.1667, 0.4457], ["Si", 0.3333, 0.5, 0.4457], ["Si", 0.5, 0.8333, 0.4457], ["Si", 0.5, 0.3333, 0.4457], ["Si", 0.6667, 0.6667, 0.4457], ["Si", 0.8333, 0.0, 0.4457], ["Si", 0.6667, 0.1667, 0.4457], ["Si", 0.8333, 0.5, 0.4457], ["Si", 0.0, 0.8333, 0.4457], ["Si", 0.0, 0.3333, 0.4457], ["C", 1.0, 0.5, 0.4317], ["C", 0.1667, 0.8333, 0.4317], ["C", 0.0, 0.0, 0.4317], ["C", 0.1667, 0.3333, 0.4317], ["C", 0.3333, 0.6667, 0.4317], ["C", 0.3333, 0.1667, 0.4317], ["C", 0.5, 0.5, 0.4317], ["C", 0.6667, 0.8333, 0.4317], ["C", 0.5, 1.0, 0.4317], ["C", 0.6667, 0.3333, 0.4317], ["C", 0.8333, 0.6667, 0.4317], ["C", 0.8333, 0.1667, 0.4317], ["Si", 1.0, 0.5, 0.3892], ["Si", 0.1667, 0.8333, 0.3892], ["Si", 0.0, 0.0, 0.3892], ["Si", 0.1667, 0.3333, 0.3892], ["Si", 0.3333, 0.6667, 0.3892], ["Si", 0.3333, 0.1667, 0.3892], ["Si", 0.5, 0.5, 0.3892], ["Si", 0.6667, 0.8333, 0.3892], ["Si", 0.5, 1.0, 0.3892], ["Si", 0.6667, 0.3333, 0.3892], ["Si", 0.8333, 0.6667, 0.3892], ["Si", 0.8333, 0.1667, 0.3892], ["C", 0.1667, 0.6667, 0.3751], ["C", 0.3333, 0.0, 0.3751], ["C", 0.1667, 0.1667, 0.3751], ["C", 0.3333, 0.5, 0.3751], ["C", 0.5, 0.8333, 0.3751], ["C", 0.5, 0.3333, 0.3751], ["C", 0.6667, 0.6667, 0.3751], ["C", 0.8333, 0.0, 0.3751], ["C", 0.6667, 0.1667, 0.3751], ["C", 0.8333, 0.5, 0.3751], ["C", 0.0, 0.8333, 0.3751], ["C", 0.0, 0.3333, 0.3751], ["H", 0.1667, 0.6667, 0.351], ["H", 0.3333, 0.0, 0.351], ["H", 0.1667, 0.1667, 0.351], ["H", 0.3333, 0.5, 0.351], ["H", 0.5, 0.8333, 0.351], ["H", 0.5, 0.3333, 0.351], ["H", 0.6667, 0.6667, 0.351], ["H", 0.8333, 0.0, 0.351], ["H", 0.6667, 0.1667, 0.351], ["H", 0.8333, 0.5, 0.351], ["H", 0.0, 0.8333, 0.351], ["H", 0.0, 0.3333, 0.351], ["Si", 0.0003, 0.5027, 0.9984], ["Si", 0.1622, 0.8283, 0.9992], ["Si", 0.0014, 0.0018, 0.9976], ["Si", 0.1748, 0.3425, 0.9999], ["Si", 0.3352, 0.6732, 0.0006], ["Si", 0.3331, 0.166, 0.9983], ["Si", 0.5028, 0.4977, 0.0], ["Si", 0.6666, 0.8332, 0.0006], ["Si", 0.5047, 0.0007, 0.0014], ["Si", 0.6675, 0.3317, 0.0023], ["Si", 0.8304, 0.6646, 0.0001], ["Si", 0.8402, 0.1686, 0.0008], ["C", 0.1661, 0.6662, 0.0141], ["C", 0.3331, 0.9977, 0.0126], ["C", 0.1674, 0.1688, 0.0128], ["C", 0.3395, 0.5067, 0.014], ["C", 0.5015, 0.8351, 0.0151], ["C", 0.4993, 0.3305, 0.0144], ["C", 0.6668, 0.6661, 0.0143], ["C", 0.8362, 0.0003, 0.0137], ["C", 0.6706, 0.1659, 0.015], ["C", 0.8339, 0.5005, 0.0143], ["C", 0.9988, 0.8342, 0.0131], ["C", 0.004, 0.3375, 0.0134], ["Si", 0.1663, 0.6664, 0.0564], ["Si", 0.3329, 0.9994, 0.056], ["Si", 0.1665, 0.1668, 0.0558], ["Si", 0.3345, 0.5013, 0.0565], ["Si", 0.5, 0.8335, 0.0571], ["Si", 0.4993, 0.3327, 0.0566], ["Si", 0.6667, 0.6664, 0.0566], ["Si", 0.8344, 0.0001, 0.0563], ["Si", 0.6672, 0.1662, 0.0572], ["Si", 0.8339, 0.5006, 0.0566], ["Si", 0.9997, 0.8338, 0.056], ["Si", 0.0008, 0.3344, 0.0563], ["C", 0.1667, 0.5, 0.0706], ["C", 0.3333, 0.8333, 0.0706], ["C", 0.1667, 1.0, 0.0706], ["C", 0.3333, 0.3333, 0.0706], ["C", 0.5, 0.6667, 0.0706], ["C", 0.5, 0.1667, 0.0706], ["C", 0.6667, 0.5, 0.0706], ["C", 0.8333, 0.8333, 0.0706], ["C", 0.6667, 1.0, 0.0706], ["C", 0.8333, 0.3333, 0.0706], ["C", 0.0, 0.6667, 0.0706], ["C", 0.0, 0.1667, 0.0706], ["Si", 0.1667, 0.5, 0.1131], ["Si", 0.3333, 0.8333, 0.1131], ["Si", 0.1667, 1.0, 0.1131], ["Si", 0.3333, 0.3333, 0.1131], ["Si", 0.5, 0.6667, 0.1131], ["Si", 0.5, 0.1667, 0.1131], ["Si", 0.6667, 0.5, 0.1131], ["Si", 0.8333, 0.8333, 0.1131], ["Si", 0.6667, 1.0, 0.1131], ["Si", 0.8333, 0.3333, 0.1131], ["Si", 0.0, 0.6667, 0.1131], ["Si", 0.0, 0.1667, 0.1131], ["C", 0.1667, 0.6667, 0.1272], ["C", 0.3333, 0.0, 0.1272], ["C", 0.1667, 0.1667, 0.1272], ["C", 0.3333, 0.5, 0.1272], ["C", 0.5, 0.8333, 0.1272], ["C", 0.5, 0.3333, 0.1272], ["C", 0.6667, 0.6667, 0.1272], ["C", 0.8333, 0.0, 0.1272], ["C", 0.6667, 0.1667, 0.1272], ["C", 0.8333, 0.5, 0.1272], ["C", 0.0, 0.8333, 0.1272], ["C", 0.0, 0.3333, 0.1272], ["Si", 0.1667, 0.6667, 0.1696], ["Si", 0.3333, 0.0, 0.1696], ["Si", 0.1667, 0.1667, 0.1696], ["Si", 0.3333, 0.5, 0.1696], ["Si", 0.5, 0.8333, 0.1696], ["Si", 0.5, 0.3333, 0.1696], ["Si", 0.6667, 0.6667, 0.1696], ["Si", 0.8333, 0.0, 0.1696], ["Si", 0.6667, 0.1667, 0.1696], ["Si", 0.8333, 0.5, 0.1696], ["Si", 0.0, 0.8333, 0.1696], ["Si", 0.0, 0.3333, 0.1696], ["C", 1.0, 0.5, 0.1836], ["C", 0.1667, 0.8333, 0.1836], ["C", 0.0, 0.0, 0.1836], ["C", 0.1667, 0.3333, 0.1836], ["C", 0.3333, 0.6667, 0.1836], ["C", 0.3333, 0.1667, 0.1836], ["C", 0.5, 0.5, 0.1836], ["C", 0.6667, 0.8333, 0.1836], ["C", 0.5, 1.0, 0.1836], ["C", 0.6667, 0.3333, 0.1836], ["C", 0.8333, 0.6667, 0.1836], ["C", 0.8333, 0.1667, 0.1836], ["Si", 1.0, 0.5, 0.2262], ["Si", 0.1667, 0.8333, 0.2262], ["Si", 0.0, 0.0, 0.2262], ["Si", 0.1667, 0.3333, 0.2262], ["Si", 0.3333, 0.6667, 0.2262], ["Si", 0.3333, 0.1667, 0.2262], ["Si", 0.5, 0.5, 0.2262], ["Si", 0.6667, 0.8333, 0.2262], ["Si", 0.5, 1.0, 0.2262], ["Si", 0.6667, 0.3333, 0.2262], ["Si", 0.8333, 0.6667, 0.2262], ["Si", 0.8333, 0.1667, 0.2262], ["C", 0.1667, 0.6667, 0.2403], ["C", 0.3333, 0.0, 0.2403], ["C", 0.1667, 0.1667, 0.2403], ["C", 0.3333, 0.5, 0.2403], ["C", 0.5, 0.8333, 0.2403], ["C", 0.5, 0.3333, 0.2403], ["C", 0.6667, 0.6667, 0.2403], ["C", 0.8333, 0.0, 0.2403], ["C", 0.6667, 0.1667, 0.2403], ["C", 0.8333, 0.5, 0.2403], ["C", 0.0, 0.8333, 0.2403], ["C", 0.0, 0.3333, 0.2403], ["H", 0.1667, 0.6667, 0.2643], ["H", 0.3333, 0.0, 0.2643], ["H", 0.1667, 0.1667, 0.2643], ["H", 0.3333, 0.5, 0.2643], ["H", 0.5, 0.8333, 0.2643], ["H", 0.5, 0.3333, 0.2643], ["H", 0.6667, 0.6667, 0.2643], ["H", 0.8333, 0.0, 0.2643], ["H", 0.6667, 0.1667, 0.2643], ["H", 0.8333, 0.5, 0.2643], ["H", 0.0, 0.8333, 0.2643], ["H", 0.0, 0.3333, 0.2643], ["Y", 0.9012, 0.6886, 0.8719], ["Y", 0.9506, 0.0413, 0.862], ["O", 0.6789, 0.3453, 0.6548], ["O", 0.1581, 0.827, 0.6547], ["Y", 0.3818, 0.5463, 0.9328], ["O", 0.4867, 0.5193, 0.6519], ["O", 0.745, 0.1124, 0.7274], ["O", 0.6878, 0.1475, 0.7903], ["Al", 0.6871, 0.1718, 0.9487], ["Y", 0.5023, 0.1112, 0.6972], ["Y", 0.8932, 0.3476, 0.883], ["O", 0.1992, 0.4157, 0.9015], ["Y", 0.9484, 0.2854, 0.8047], ["Al", 0.1076, 0.573, 0.7641], ["Al", 0.1923, 0.9428, 0.8288], ["O", 0.0003, 0.0056, 0.9599], ["O", 0.8991, 0.8745, 0.7024], ["O", 0.4955, 0.7747, 0.9128], ["Y", 0.7897, 0.9915, 0.6872], ["O", 0.8033, 0.0011, 0.8192], ["O", 0.5209, 0.8452, 0.7011], ["O", 0.6585, 0.8301, 0.9646], ["O", 0.0546, 0.2945, 0.8463], ["O", 0.7858, 0.8399, 0.8809], ["Al", 0.1714, 0.6378, 0.8325], ["O", 0.6799, 0.2122, 0.9116], ["O", 0.0363, 0.8898, 0.8501], ["O", 0.6349, 0.691, 0.8249], ["O", 0.756, 0.2232, 0.8462], ["O", 0.5294, 0.0068, 0.9633], ["O", 0.6664, 0.3114, 0.9657], ["O", 0.303, 0.6037, 0.8503], ["Al", 0.3162, 0.2129, 0.8721], ["O", 0.1544, 0.3487, 0.6506], ["O", 0.1922, 0.3697, 0.9637], ["O", 0.2745, 0.3635, 0.7418], ["O", 0.4968, 0.0119, 0.6542], ["O", 0.4052, 0.2412, 0.7106], ["O", 0.234, 0.8107, 0.8168], ["Al", 0.5981, 0.2567, 0.776], ["O", 0.1524, 0.1254, 0.8943], ["Y", 0.5049, 0.0774, 0.8798], ["Al", 0.3254, 0.2285, 0.7456], ["Al", 0.7177, 0.8245, 0.796], ["O", 0.4301, 0.2581, 0.7776], ["O", 0.8496, 0.5146, 0.91], ["O", 0.5419, 0.9337, 0.8491], ["Y", 0.5499, 0.7424, 0.8661], ["O", 0.5064, 0.4868, 0.9635], ["O", 0.1137, 0.5165, 0.8008], ["Y", 0.7694, 0.7954, 0.9292], ["Y", 0.0534, 0.2094, 0.931], ["O", 0.3495, 0.3654, 0.8505], ["O", 0.6157, 0.6595, 0.7011], ["Al", 0.8344, 0.3048, 0.73], ["O", 0.8324, 0.5793, 0.706], ["O", 0.2832, 0.9295, 0.7092], ["O", 0.6916, 0.4249, 0.7981], ["Al", 0.6259, 0.0223, 0.758], ["Y", 0.4697, 0.6622, 0.7388], ["Al", 0.225, 0.4216, 0.862], ["Y", 0.3238, 0.3624, 0.6839], ["O", 0.5897, 0.5846, 0.9068], ["O", 0.8654, 0.8395, 0.7751], ["O", 0.3081, 0.1664, 0.6545], ["O", 0.988, 0.7898, 0.9154], ["O", 0.5866, 0.591, 0.7679], ["O", 0.8266, 0.6463, 0.6529], ["Y", 0.1995, 0.9901, 0.9292], ["O", 0.0105, 0.1611, 0.7718], ["O", 0.3576, 0.9313, 0.9139], ["O", 0.9878, 0.0066, 0.652], ["O", 0.0373, 0.2297, 0.7018], ["O", 0.3365, 0.5649, 0.6971], ["O", 0.3261, 0.1574, 0.962], ["Al", 0.0855, 0.276, 0.7398], ["O", 0.016, 0.5726, 0.8562], ["O", 0.3607, 0.6902, 0.6493], ["O", 0.1562, 0.0564, 0.7402], ["Al", 0.9652, 0.6441, 0.9411], ["O", 0.9981, 0.4951, 0.6514], ["Y", 0.1284, 0.9846, 0.6862], ["O", 0.8237, 0.6542, 0.9627], ["Al", 0.5037, 0.6858, 0.6732], ["O", 0.6043, 0.861, 0.7715], ["O", 0.8967, 0.1511, 0.8978], ["O", 0.8408, 0.1734, 0.9633], ["Al", 0.4283, 0.8509, 0.9381], ["O", 0.485, 0.0604, 0.753], ["Al", 0.7865, 0.6986, 0.6889], ["Y", 0.5147, 0.4602, 0.8078], ["O", 0.7083, 0.344, 0.7441], ["O", 0.0257, 0.678, 0.7615], ["Al", 0.6763, 0.0593, 0.8263], ["O", 0.1401, 0.8089, 0.9625], ["O", 0.4499, 0.2448, 0.8979], ["O", 0.271, 0.6914, 0.7461], ["O", 0.1596, 0.9974, 0.7944], ["Al", 0.0295, 0.0037, 0.7715], ["Y", 0.2452, 0.8933, 0.7604], ["Al", 0.9965, 0.3247, 0.6708], ["O", 0.3345, 0.0846, 0.8498], ["Al", 0.839, 0.4842, 0.6731], ["O", 0.0017, 0.3847, 0.7508], ["Y", 0.277, 0.7428, 0.6889], ["Y", 0.7923, 0.5925, 0.7565], ["O", 0.8872, 0.3687, 0.6946], ["Y", 0.6145, 0.4077, 0.9262], ["O", 0.8472, 0.1725, 0.6523], ["O", 0.9951, 0.5173, 0.9621], ["O", 0.6632, 0.8254, 0.6516], ["O", 0.3436, 0.697, 0.9633]]}, "structure_after_r2scan": {"lattice_angstrom": [[9.228, 5.328, 0.0], [-9.228, 5.328, 0.0], [0.0, 0.0, 44.532]], "sites_fractional": [["Si", 0.0006, 0.4994, 0.6142], ["Si", 0.1645, 0.8297, 0.6168], ["Si", 0.9962, 0.9988, 0.6157], ["Si", 0.1637, 0.3329, 0.614], ["Si", 0.3354, 0.6682, 0.6132], ["Si", 0.3252, 0.1621, 0.6162], ["Si", 0.4969, 0.4996, 0.6154], ["Si", 0.6628, 0.8304, 0.6145], ["Si", 0.4981, 0.0002, 0.6168], ["Si", 0.6658, 0.3309, 0.6168], ["Si", 0.8311, 0.6623, 0.616], ["Si", 0.8306, 0.1634, 0.6146], ["C", 0.1661, 0.6657, 0.6012], ["C", 0.3301, 0.9978, 0.6023], ["C", 0.1625, 0.1656, 0.6009], ["C", 0.3314, 0.4986, 0.6005], ["C", 0.5003, 0.8354, 0.6005], ["C", 0.4974, 0.3308, 0.6031], ["C", 0.6658, 0.6644, 0.6016], ["C", 0.8298, 0.9972, 0.6012], ["C", 0.6651, 0.1656, 0.6019], ["C", 0.8325, 0.4982, 0.6015], ["C", 0.9978, 0.831, 0.6024], ["C", 0.997, 0.3317, 0.6007], ["Si", 0.1665, 0.6668, 0.5588], ["Si", 0.3326, 0.9994, 0.5596], ["Si", 0.1659, 0.1663, 0.5588], ["Si", 0.333, 0.4994, 0.5585], ["Si", 0.5004, 0.8344, 0.5587], ["Si", 0.4995, 0.3326, 0.5597], ["Si", 0.6667, 0.6662, 0.559], ["Si", 0.8325, 0.9993, 0.5588], ["Si", 0.6661, 0.1663, 0.5593], ["Si", 0.8331, 0.4996, 0.559], ["Si", 0.9997, 0.8329, 0.5595], ["Si", 0.9993, 0.3329, 0.5585], ["C", 0.1667, 0.5, 0.5448], ["C", 0.3333, 0.8333, 0.5448], ["C", 0.1667, 1.0, 0.5448], ["C", 0.3333, 0.3333, 0.5448], ["C", 0.5, 0.6667, 0.5448], ["C", 0.5, 0.1667, 0.5448], ["C", 0.6667, 0.5, 0.5448], ["C", 0.8333, 0.8333, 0.5448], ["C", 0.6667, 1.0, 0.5448], ["C", 0.8333, 0.3333, 0.5448], ["C", 0.0, 0.6667, 0.5448], ["C", 0.0, 0.1667, 0.5448], ["Si", 0.1667, 0.5, 0.5023], ["Si", 0.3333, 0.8333, 0.5023], ["Si", 0.1667, 1.0, 0.5023], ["Si", 0.3333, 0.3333, 0.5023], ["Si", 0.5, 0.6667, 0.5023], ["Si", 0.5, 0.1667, 0.5023], ["Si", 0.6667, 0.5, 0.5023], ["Si", 0.8333, 0.8333, 0.5023], ["Si", 0.6667, 1.0, 0.5023], ["Si", 0.8333, 0.3333, 0.5023], ["Si", 0.0, 0.6667, 0.5023], ["Si", 0.0, 0.1667, 0.5023], ["C", 0.1667, 0.6667, 0.4881], ["C", 0.3333, 0.0, 0.4881], ["C", 0.1667, 0.1667, 0.4881], ["C", 0.3333, 0.5, 0.4881], ["C", 0.5, 0.8333, 0.4881], ["C", 0.5, 0.3333, 0.4881], ["C", 0.6667, 0.6667, 0.4881], ["C", 0.8333, 0.0, 0.4881], ["C", 0.6667, 0.1667, 0.4881], ["C", 0.8333, 0.5, 0.4881], ["C", 0.0, 0.8333, 0.4881], ["C", 0.0, 0.3333, 0.4881], ["Si", 0.1667, 0.6667, 0.4457], ["Si", 0.3333, 0.0, 0.4457], ["Si", 0.1667, 0.1667, 0.4457], ["Si", 0.3333, 0.5, 0.4457], ["Si", 0.5, 0.8333, 0.4457], ["Si", 0.5, 0.3333, 0.4457], ["Si", 0.6667, 0.6667, 0.4457], ["Si", 0.8333, 0.0, 0.4457], ["Si", 0.6667, 0.1667, 0.4457], ["Si", 0.8333, 0.5, 0.4457], ["Si", 0.0, 0.8333, 0.4457], ["Si", 0.0, 0.3333, 0.4457], ["C", 1.0, 0.5, 0.4317], ["C", 0.1667, 0.8333, 0.4317], ["C", 0.0, 0.0, 0.4317], ["C", 0.1667, 0.3333, 0.4317], ["C", 0.3333, 0.6667, 0.4317], ["C", 0.3333, 0.1667, 0.4317], ["C", 0.5, 0.5, 0.4317], ["C", 0.6667, 0.8333, 0.4317], ["C", 0.5, 1.0, 0.4317], ["C", 0.6667, 0.3333, 0.4317], ["C", 0.8333, 0.6667, 0.4317], ["C", 0.8333, 0.1667, 0.4317], ["Si", 1.0, 0.5, 0.3892], ["Si", 0.1667, 0.8333, 0.3892], ["Si", 0.0, 0.0, 0.3892], ["Si", 0.1667, 0.3333, 0.3892], ["Si", 0.3333, 0.6667, 0.3892], ["Si", 0.3333, 0.1667, 0.3892], ["Si", 0.5, 0.5, 0.3892], ["Si", 0.6667, 0.8333, 0.3892], ["Si", 0.5, 1.0, 0.3892], ["Si", 0.6667, 0.3333, 0.3892], ["Si", 0.8333, 0.6667, 0.3892], ["Si", 0.8333, 0.1667, 0.3892], ["C", 0.1667, 0.6667, 0.3751], ["C", 0.3333, 0.0, 0.3751], ["C", 0.1667, 0.1667, 0.3751], ["C", 0.3333, 0.5, 0.3751], ["C", 0.5, 0.8333, 0.3751], ["C", 0.5, 0.3333, 0.3751], ["C", 0.6667, 0.6667, 0.3751], ["C", 0.8333, 0.0, 0.3751], ["C", 0.6667, 0.1667, 0.3751], ["C", 0.8333, 0.5, 0.3751], ["C", 0.0, 0.8333, 0.3751], ["C", 0.0, 0.3333, 0.3751], ["H", 0.1667, 0.6667, 0.351], ["H", 0.3333, 0.0, 0.351], ["H", 0.1667, 0.1667, 0.351], ["H", 0.3333, 0.5, 0.351], ["H", 0.5, 0.8333, 0.351], ["H", 0.5, 0.3333, 0.351], ["H", 0.6667, 0.6667, 0.351], ["H", 0.8333, 0.0, 0.351], ["H", 0.6667, 0.1667, 0.351], ["H", 0.8333, 0.5, 0.351], ["H", 0.0, 0.8333, 0.351], ["H", 0.0, 0.3333, 0.351], ["Si", 0.9999, 0.5018, 0.9984], ["Si", 0.1638, 0.8282, 0.0006], ["Si", 0.005, 0.9979, 0.9988], ["Si", 0.1703, 0.3348, 0.9998], ["Si", 0.334, 0.6694, 0.0008], ["Si", 0.3366, 0.1672, 0.9974], ["Si", 0.5033, 0.5013, 0.9991], ["Si", 0.6656, 0.835, 0.9994], ["Si", 0.5053, 0.001, 0.0018], ["Si", 0.6688, 0.3325, 0.0018], ["Si", 0.8345, 0.6692, 0.0011], ["Si", 0.8404, 0.168, 0.0007], ["C", 0.1665, 0.6642, 0.0144], ["C", 0.3351, 0.9996, 0.0127], ["C", 0.1702, 0.1673, 0.0131], ["C", 0.3367, 0.5021, 0.0133], ["C", 0.501, 0.8339, 0.015], ["C", 0.5013, 0.3337, 0.0133], ["C", 0.667, 0.6686, 0.0136], ["C", 0.8365, 0.9993, 0.013], ["C", 0.6717, 0.1671, 0.0151], ["C", 0.8342, 0.501, 0.0142], ["C", 0.0012, 0.8335, 0.015], ["C", 0.0036, 0.3363, 0.0134], ["Si", 0.1662, 0.6657, 0.0565], ["Si", 0.3333, 1.0, 0.056], ["Si", 0.1674, 0.1665, 0.0558], ["Si", 0.3339, 0.5003, 0.0562], ["Si", 0.5, 0.8332, 0.057], ["Si", 0.4996, 0.3334, 0.0562], ["Si", 0.6665, 0.667, 0.0563], ["Si", 0.834, 0.9995, 0.056], ["Si", 0.6677, 0.1665, 0.0571], ["Si", 0.8338, 0.5003, 0.0565], ["Si", 0.0001, 0.8337, 0.0568], ["Si", 0.0007, 0.3342, 0.0562], ["C", 0.1667, 0.5, 0.0706], ["C", 0.3333, 0.8333, 0.0706], ["C", 0.1667, 1.0, 0.0706], ["C", 0.3333, 0.3333, 0.0706], ["C", 0.5, 0.6667, 0.0706], ["C", 0.5, 0.1667, 0.0706], ["C", 0.6667, 0.5, 0.0706], ["C", 0.8333, 0.8333, 0.0706], ["C", 0.6667, 1.0, 0.0706], ["C", 0.8333, 0.3333, 0.0706], ["C", 0.0, 0.6667, 0.0706], ["C", 0.0, 0.1667, 0.0706], ["Si", 0.1667, 0.5, 0.1131], ["Si", 0.3333, 0.8333, 0.1131], ["Si", 0.1667, 1.0, 0.1131], ["Si", 0.3333, 0.3333, 0.1131], ["Si", 0.5, 0.6667, 0.1131], ["Si", 0.5, 0.1667, 0.1131], ["Si", 0.6667, 0.5, 0.1131], ["Si", 0.8333, 0.8333, 0.1131], ["Si", 0.6667, 1.0, 0.1131], ["Si", 0.8333, 0.3333, 0.1131], ["Si", 0.0, 0.6667, 0.1131], ["Si", 0.0, 0.1667, 0.1131], ["C", 0.1667, 0.6667, 0.1272], ["C", 0.3333, 0.0, 0.1272], ["C", 0.1667, 0.1667, 0.1272], ["C", 0.3333, 0.5, 0.1272], ["C", 0.5, 0.8333, 0.1272], ["C", 0.5, 0.3333, 0.1272], ["C", 0.6667, 0.6667, 0.1272], ["C", 0.8333, 0.0, 0.1272], ["C", 0.6667, 0.1667, 0.1272], ["C", 0.8333, 0.5, 0.1272], ["C", 0.0, 0.8333, 0.1272], ["C", 0.0, 0.3333, 0.1272], ["Si", 0.1667, 0.6667, 0.1696], ["Si", 0.3333, 0.0, 0.1696], ["Si", 0.1667, 0.1667, 0.1696], ["Si", 0.3333, 0.5, 0.1696], ["Si", 0.5, 0.8333, 0.1696], ["Si", 0.5, 0.3333, 0.1696], ["Si", 0.6667, 0.6667, 0.1696], ["Si", 0.8333, 0.0, 0.1696], ["Si", 0.6667, 0.1667, 0.1696], ["Si", 0.8333, 0.5, 0.1696], ["Si", 0.0, 0.8333, 0.1696], ["Si", 0.0, 0.3333, 0.1696], ["C", 1.0, 0.5, 0.1836], ["C", 0.1667, 0.8333, 0.1836], ["C", 0.0, 0.0, 0.1836], ["C", 0.1667, 0.3333, 0.1836], ["C", 0.3333, 0.6667, 0.1836], ["C", 0.3333, 0.1667, 0.1836], ["C", 0.5, 0.5, 0.1836], ["C", 0.6667, 0.8333, 0.1836], ["C", 0.5, 1.0, 0.1836], ["C", 0.6667, 0.3333, 0.1836], ["C", 0.8333, 0.6667, 0.1836], ["C", 0.8333, 0.1667, 0.1836], ["Si", 1.0, 0.5, 0.2262], ["Si", 0.1667, 0.8333, 0.2262], ["Si", 0.0, 0.0, 0.2262], ["Si", 0.1667, 0.3333, 0.2262], ["Si", 0.3333, 0.6667, 0.2262], ["Si", 0.3333, 0.1667, 0.2262], ["Si", 0.5, 0.5, 0.2262], ["Si", 0.6667, 0.8333, 0.2262], ["Si", 0.5, 1.0, 0.2262], ["Si", 0.6667, 0.3333, 0.2262], ["Si", 0.8333, 0.6667, 0.2262], ["Si", 0.8333, 0.1667, 0.2262], ["C", 0.1667, 0.6667, 0.2403], ["C", 0.3333, 0.0, 0.2403], ["C", 0.1667, 0.1667, 0.2403], ["C", 0.3333, 0.5, 0.2403], ["C", 0.5, 0.8333, 0.2403], ["C", 0.5, 0.3333, 0.2403], ["C", 0.6667, 0.6667, 0.2403], ["C", 0.8333, 0.0, 0.2403], ["C", 0.6667, 0.1667, 0.2403], ["C", 0.8333, 0.5, 0.2403], ["C", 0.0, 0.8333, 0.2403], ["C", 0.0, 0.3333, 0.2403], ["H", 0.1667, 0.6667, 0.2643], ["H", 0.3333, 0.0, 0.2643], ["H", 0.1667, 0.1667, 0.2643], ["H", 0.3333, 0.5, 0.2643], ["H", 0.5, 0.8333, 0.2643], ["H", 0.5, 0.3333, 0.2643], ["H", 0.6667, 0.6667, 0.2643], ["H", 0.8333, 0.0, 0.2643], ["H", 0.6667, 0.1667, 0.2643], ["H", 0.8333, 0.5, 0.2643], ["H", 0.0, 0.8333, 0.2643], ["H", 0.0, 0.3333, 0.2643], ["Y", 0.8964, 0.6472, 0.8745], ["Y", 0.9154, 0.9764, 0.8642], ["O", 0.6818, 0.3388, 0.6534], ["O", 0.1596, 0.8169, 0.6536], ["Y", 0.325, 0.5082, 0.9311], ["O", 0.4871, 0.5119, 0.6522], ["O", 0.7256, 0.0738, 0.7253], ["O", 0.6707, 0.0989, 0.79], ["Al", 0.6876, 0.17, 0.9488], ["Y", 0.4791, 0.0319, 0.6995], ["Y", 0.8789, 0.286, 0.8815], ["O", 0.1422, 0.3606, 0.9003], ["Y", 0.9229, 0.2219, 0.8042], ["Al", 0.083, 0.5178, 0.7665], ["Al", 0.166, 0.8854, 0.8285], ["O", 0.0152, 0.9964, 0.9621], ["O", 0.9029, 0.8531, 0.7014], ["O", 0.4983, 0.7353, 0.9136], ["Y", 0.8093, 0.9789, 0.6848], ["O", 0.7809, 0.9475, 0.8192], ["O", 0.4759, 0.8125, 0.7014], ["O", 0.646, 0.8338, 0.9625], ["O", 0.022, 0.2294, 0.8467], ["O", 0.7552, 0.7613, 0.8828], ["Al", 0.1414, 0.576, 0.8344], ["O", 0.6745, 0.1997, 0.9111], ["O", 0.0091, 0.844, 0.8484], ["O", 0.6043, 0.6383, 0.8229], ["O", 0.7253, 0.1597, 0.847], ["O", 0.5351, 0.007, 0.9642], ["O", 0.6662, 0.3097, 0.9652], ["O", 0.2748, 0.5405, 0.8509], ["Al", 0.2846, 0.1478, 0.8704], ["O", 0.1541, 0.3377, 0.6513], ["O", 0.1739, 0.3401, 0.963], ["O", 0.2581, 0.3161, 0.7404], ["O", 0.5012, 0.0075, 0.653], ["O", 0.3738, 0.1761, 0.7083], ["O", 0.1993, 0.746, 0.8186], ["Al", 0.5777, 0.2071, 0.7753], ["O", 0.1261, 0.0766, 0.8937], ["Y", 0.4988, 0.0341, 0.8793], ["Al", 0.3052, 0.1778, 0.7439], ["Al", 0.6989, 0.7767, 0.7957], ["O", 0.4095, 0.207, 0.7758], ["O", 0.7847, 0.5174, 0.9155], ["O", 0.5167, 0.8738, 0.8487], ["Y", 0.5177, 0.6759, 0.8651], ["O", 0.5071, 0.5032, 0.9615], ["O", 0.0801, 0.4545, 0.803], ["Y", 0.6843, 0.6963, 0.9296], ["Y", 0.0261, 0.1593, 0.9319], ["O", 0.3148, 0.2994, 0.849], ["O", 0.6132, 0.6619, 0.7013], ["Al", 0.8212, 0.2674, 0.7288], ["O", 0.8042, 0.5465, 0.7063], ["O", 0.2467, 0.8652, 0.7104], ["O", 0.6643, 0.3728, 0.7981], ["Al", 0.6132, 0.9792, 0.7571], ["Y", 0.4495, 0.6239, 0.7389], ["Al", 0.194, 0.357, 0.8622], ["Y", 0.3304, 0.3394, 0.6826], ["O", 0.4914, 0.496, 0.9026], ["O", 0.8444, 0.7877, 0.7748], ["O", 0.3003, 0.1566, 0.6525], ["O", 0.0355, 0.7539, 0.9115], ["O", 0.5583, 0.5356, 0.7658], ["O", 0.8258, 0.6379, 0.6534], ["Y", 0.217, 0.9651, 0.929], ["O", 0.9916, 0.109, 0.771], ["O", 0.3831, 0.9042, 0.9169], ["O", 0.9875, 0.9975, 0.6521], ["O", 0.0188, 0.197, 0.7014], ["O", 0.3247, 0.5336, 0.6967], ["O", 0.3449, 0.1664, 0.9605], ["Al", 0.0692, 0.2296, 0.7397], ["O", 0.9892, 0.5087, 0.8591], ["O", 0.3517, 0.6777, 0.6495], ["O", 0.1363, 0.01, 0.7399], ["Al", 0.9512, 0.6323, 0.9419], ["O", 0.0008, 0.4915, 0.6523], ["Y", 0.1339, 0.9669, 0.6856], ["O", 0.8343, 0.673, 0.9642], ["Al", 0.4932, 0.678, 0.6738], ["O", 0.5919, 0.8183, 0.7706], ["O", 0.8587, 0.0838, 0.8994], ["O", 0.8414, 0.1715, 0.963], ["Al", 0.4702, 0.8374, 0.9416], ["O", 0.4658, 0.0083, 0.7537], ["Al", 0.7774, 0.6792, 0.6895], ["Y", 0.4861, 0.4058, 0.8061], ["O", 0.6916, 0.2987, 0.744], ["O", 0.0008, 0.621, 0.7616], ["Al", 0.6489, 0.9997, 0.8257], ["O", 0.1416, 0.8074, 0.9647], ["O", 0.4103, 0.1715, 0.8978], ["O", 0.2494, 0.6357, 0.75], ["O", 0.1389, 0.9393, 0.7934], ["Al", 0.0107, 0.9512, 0.7708], ["Y", 0.2221, 0.8361, 0.7602], ["Al", 0.9949, 0.3078, 0.6712], ["O", 0.3122, 0.023, 0.8493], ["Al", 0.8331, 0.4663, 0.6735], ["O", 0.9812, 0.3323, 0.7517], ["Y", 0.2279, 0.6791, 0.6878], ["Y", 0.7689, 0.5431, 0.757], ["O", 0.8956, 0.3613, 0.6961], ["Y", 0.5494, 0.347, 0.927], ["O", 0.8463, 0.1648, 0.6519], ["O", 0.9896, 0.5108, 0.9618], ["O", 0.6543, 0.8195, 0.6518], ["O", 0.3427, 0.6841, 0.9637]]}, "definitions": "The barrier for holes is the channel's valence edge less the insulator's, and that for electrons is the insulator's conduction edge less the channel's. By our own rule, the glass's valence edge passes over one filled level for every 20 anions, which in oxides usually puts it 0.2 to 0.7 eV under the highest, and with nitrogen can put it further. Its conduction edge passes over up to as many empty levels that are spread over fewer than ten atoms.", "run_times": ["r²SCAN and HSE06 on the channel's crystal (8 atoms): 8 s on 16 vCPUs (Intel Xeon).", "melt, quench and vibrations of the glass with PET-MAD, 6 runs (110 atoms): 1,494 to 2,301 s each on 4 vCPUs (AMD EPYC).", "r²SCAN relaxation of the glass in the DFT code, 6 runs (110 atoms): 90 to 662 s each on 16 vCPUs (AMD EPYC, Intel Xeon).", "levels of the glass in the DFT code, once with HSE06 and twice with dielectric-dependent PBE0, 6 runs (110 atoms): 173 to 328 s each on 16 vCPUs (AMD EPYC, Intel Xeon).", "melt and quench of the insulator on the channel with PET-MAD, 10 runs (280 atoms): 1,130 to 1,272 s each on 16 vCPUs (AMD EPYC).", "r²SCAN relaxation of the stack in the DFT code, 10 runs (376 atoms): 143 to 517 s each on 16 vCPUs (AMD EPYC, Intel Xeon)."]}